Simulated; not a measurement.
{"formula": "CaMg2", "space_group": "P6_3/mmc", "property": "Raman spectrum", "method": {"name": "harmonic modes at Γ, from force constants by perturbation theory in r²SCAN", "program": "The DFT code, with our own scripts for the modes and their symmetries", "known_error": "In our tests on 8 metals, half of 23 measured Raman lines were met within 2.1%, but three were 13 to 15% off."}, "notes": ["The lines' areas aren't calculated.", "The k-points can move a metal's low modes far: in our tests a denser mesh raised one by half in one metal, and made a large imaginary one real in another."], "caution": "Some of these results are doubtful; see the notes after them.", "structure": {"cell": {"a": 6.232, "c": 10.083}, "sites": [["Ca", "4f", "1/3", "2/3", 0.0619], ["Mg", "2a", 0, 0, 0], ["Mg", "6h", 0.8315, 0.663, 0.25]], "relaxed_in": "r²SCAN", "starting_structure": "a measured one from the Crystallography Open Database"}, "values": {"lines_allowed_by_symmetry": 7, "strongest_line_cm-1": null, "strongest_line_percent_of_area": null, "strongest_line_efficiency_1e-9_per_cm_per_sr": null, "total_efficiency_1e-9_per_cm_per_sr": null, "lines": [{"frequency_cm-1": 107, "symmetry": "E2g", "kinetic_energy_and_motion": "Mg 81%, Ca 19%"}, {"frequency_cm-1": 150, "symmetry": "E1g", "kinetic_energy_and_motion": "Ca 90%"}, {"frequency_cm-1": 152, "symmetry": "A1g", "kinetic_energy_and_motion": "Ca 99%"}, {"frequency_cm-1": 158, "symmetry": "E2g", "kinetic_energy_and_motion": "Ca 75%, Mg 25%"}, {"frequency_cm-1": 168, "symmetry": "E1g", "kinetic_energy_and_motion": "Mg 90%"}, {"frequency_cm-1": 215, "symmetry": "E2g", "kinetic_energy_and_motion": "Mg 94%"}, {"frequency_cm-1": 271, "symmetry": "A1g", "kinetic_energy_and_motion": "Mg 99%"}], "optical_modes_by_where_symmetry_allows_them": {"Raman": "2A1g + 2E1g + 3E2g", "infrared": "2A2u + 3E1u", "neither Raman nor infrared": "A2g + 2B1g + B1u + 3B2u + 3E2u"}}, "ground_state": {"method": "r²SCAN", "program": "dft", "energy_above_hull_meV_per_atom": 0, "magnetic_order": "none"}, "notes_on_the_results": {"notes": ["In r²SCAN the crystal has no gap, so any laser would be in resonance.", "A separate calculation of its harmonic spectrum, by frozen waves, found no imaginary mode at its own wavevectors."]}, "run_times": {"this_property": ["r²SCAN DFPT Γ-point phonons with their ground state (12 atoms, 320 k-points): 7.2 min on 16 vCPUs (AMD EPYC)."]}}